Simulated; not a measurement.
{"material": "amorphous SiO₂/largely crystalline HfO₂ with an oxide layer of 75% Sc and 25% Mo", "family": "dipole layers between amorphous silica and largely crystalline hafnia", "design": {"dopant": "Sc", "codopant": "Mo", "share": 25}, "added_cations_1e14_per_cm2": {"Mo": 1.81, "Sc": 5.44}, "method": "Learned potentials made this structure. NEP89 quenched the two films, and PET-MAD relaxed them, and then, with every mass set to 25 u, melted the middle of the stack at 5000 K, held it at 3200 K for 4.5 ps, cooled it to 1400 K in 9 ps and then to 100 K, and relaxed it. r²SCAN at 500 eV (PAW, Γ point, dipole correction) then relaxed it for up to 12 steps, towards 0.12 eV/Å. Atoms tagged 0 stayed where the potentials put them, and those tagged 2 moved as one body. The undoped stacks' and crystalline oxides' values were calculated beforehand in the DFT code, with the same PAW files. A threshold shift is the vacuum step of a blank, which is the same stack with a layer of HfO₂, less this stack's.", "check_against_measurements": "This method missed its check: for six elements, differences between mean shifts were 0.32 V off, where 0.25 was allowed and predicting no change gives 0.44. That supports a large change's direction, and not its size. The other quantities are unchecked. No measured shift was compared for Mo. Measured with Sc alone, in other stacks: −0.05 V for a whole film of its oxide, with fixed charge taken out (Adachi et al., ECS Transactions 11(4), 157, 2007).", "limits": "There is no silicon channel, gate metal or fixed charge, and the layer was put at the interface by hand. The potentials have no explicit long-range electrostatics. PET-MAD's energies favour large dipoles more than r²SCAN's do, so it probably exaggerates differences between layers. The slab's free faces can set its gap. The melt's height is fixed by an assumed volume for each oxide, which the added thickness mostly repeats.", "note": "This is one small glass. Its step scatters from glass to glass by 0.6 to 1.2 V, depending on the layer, so only the mean of many is a prediction. A state's shares are as the DFT code divides it among the atoms, and another division would give other shares.", "zero_of_the_shifts": "The blank only adds HfO₂ to HfO₂, which should shift nothing, yet its vacuum step lies 0.26 ± 0.05 V from that of the stack with no layer, for an unknown cause. So the zero of these shifts is unsure by about that much, and those from the blank were mostly more negative than the measured ones. This layer's mean shift is negative from the blank and positive from the stack with no layer, so the calculation doesn't show which way it moves a threshold.", "threshold_shift_of_all_cells_V": {"mean": -0.052, "standard_error": 0.078, "cells": 125, "mean_from_the_stack_with_no_layer": 0.204}, "r2SCAN": {"vacuum_step_hafnia_less_silica_eV": 0.216, "slab_gap_eV": 2.762, "highest_filled_state_shares": {"O": 0.95, "Si": 0.0, "Hf": 0.05, "Sc": 0.0, "Mo": 0.0}, "lowest_empty_state_shares": {"O": 0.39, "Si": 0.0, "Hf": 0.02, "Sc": 0.04, "Mo": 0.55}, "threshold_shift_V": -0.983, "largest_force_left_eV_per_angstrom": 0.453, "dopants": {"Mo": {"effective_coordination_number": 3.55, "oxygen_bond_angstrom": 1.766, "share_of_its_oxygens_on_Si": 0.12, "share_of_its_oxygens_on_Hf": 0.38}, "Sc": {"effective_coordination_number": 4.59, "oxygen_bond_angstrom": 2.065, "share_of_its_oxygens_on_Si": 0.57, "share_of_its_oxygens_on_Hf": 0.46}}, "Si_O_Si_bridges": 41, "oxygens_on_one_Si": 14, "O_O_bonds": 0}, "structure_from_the_learned_potentials": {"cell_angstrom": [10.5, 10.5, 29.0], "elements": "O Si Si O O Si Si O O Si O O O O O O Si Si O O O O O Si O O O O O Si O O Si Si Si O O O O O Si O Si O O Si O Si O O O O O O Si Si Si O Si O Si O O O O O Si Si Si O O O O O Hf O O O O O Hf O Hf O Hf O O O O Hf O O O O O Hf O Hf Hf O Hf O O Hf Hf O O O O Hf O O Hf O O Hf Hf O Hf Hf O Hf Hf O O O Hf O O O O Hf O Hf O O Hf Hf O O O O O O O Sc O O O O Sc O O O Sc Sc O O O Mo O Sc Mo O O O Sc", "tags": "10001001011011011111001100001111101001110010110010011001110010110010011122221221212122121122222112222121121211221221121211111121211221122211111111111111111111111111111", "positions_angstrom": [[7.017, 3.611, 14.868], [0.858, 0.258, 6.414], [0.683, 7.931, 6.066], [0.767, 7.976, 7.697], [7.71, 1.938, 13.017], [5.648, 7.048, 6.321], [1.409, 3.101, 6.479], [4.201, 6.868, 13.909], [6.904, 7.275, 5.269], [6.505, 2.976, 13.423], [1.294, 10.127, 11.691], [8.52, 2.298, 7.942], [6.168, 3.821, 12.102], [5.181, 2.233, 14.004], [2.857, 6.079, 7.786], [4.066, 10.134, 10.881], [2.081, 3.144, 12.013], [7.789, 1.04, 11.688], [0.777, 4.128, 12.201], [2.184, 8.804, 9.696], [10.346, 3.455, 6.221], [1.143, 9.414, 5.532], [2.375, 4.91, 14.553], [10.229, 9.794, 11.366], [4.306, 6.373, 5.665], [8.108, 4.556, 6.72], [7.948, 8.412, 7.353], [8.141, 2.042, 5.469], [9.33, 0.618, 11.533], [8.077, 2.897, 9.353], [9.636, 5.96, 11.203], [0.694, 5.402, 9.113], [4.46, 8.284, 13.134], [8.178, 8.204, 5.733], [5.6, 9.514, 10.871], [1.36, 10.481, 7.937], [1.685, 6.778, 5.538], [4.159, 2.127, 9.508], [6.239, 9.359, 9.368], [2.97, 8.306, 12.344], [8.206, 0.493, 6.022], [6.148, 6.028, 7.469], [10.44, 5.45, 12.522], [6.993, 0.261, 7.117], [2.002, 0.132, 15.396], [2.64, 9.356, 11.139], [1.627, 2.932, 8.066], [8.802, 3.104, 6.545], [10.138, 9.348, 9.787], [5.395, 8.51, 7.05], [6.852, 3.969, 8.971], [9.321, 3.722, 9.943], [2.639, 6.398, 10.618], [9.749, 0.4, 6.536], [2.838, 5.842, 6.192], [2.688, 2.744, 9.288], [9.72, 5.296, 9.742], [6.666, 10.402, 11.714], [6.639, 9.308, 7.786], [1.596, 1.596, 5.846], [1.988, 3.307, 14.781], [2.412, 4.269, 5.906], [5.442, 8.173, 11.789], [7.383, 1.883, 10.349], [9.667, 7.594, 5.543], [8.064, 9.692, 5.027], [2.308, 5.681, 9.256], [0.899, 9.18, 8.788], [7.376, 5.182, 8.038], [8.534, 5.97, 8.855], [9.256, 5.406, 13.658], [3.218, 4.307, 9.391], [4.539, 6.546, 22.161], [4.209, 8.296, 23.972], [3.06, 10.046, 23.546], [7.017, 4.796, 23.926], [8.414, 4.752, 19.979], [9.462, 8.299, 23.969], [7.06, 10.05, 21.966], [7.256, 7.371, 13.477], [0.396, 1.296, 22.44], [3.217, 1.196, 20.016], [5.653, 4.795, 22.448], [1.011, 10.465, 18.206], [3.063, 3.046, 23.544], [1.765, 4.802, 23.922], [3.608, 3.028, 18.375], [7.066, 6.54, 21.964], [5.914, 4.699, 20.25], [7.362, 10.024, 19.854], [4.536, 3.046, 22.153], [4.535, 10.049, 22.162], [9.787, 6.55, 22.156], [1.764, 1.296, 23.912], [9.461, 4.802, 23.972], [2.111, 3.057, 19.83], [5.93, 8.283, 20.369], [8.316, 6.546, 23.549], [5.651, 1.298, 22.451], [9.459, 1.292, 23.968], [8.314, 3.047, 23.554], [3.164, 8.256, 20.013], [1.811, 3.05, 21.96], [9.886, 4.786, 18.528], [5.286, 3.066, 16.047], [7.066, 3.047, 21.968], [0.672, 1.272, 20.352], [9.787, 3.05, 22.164], [4.926, 1.108, 16.453], [4.687, 1.192, 18.553], [9.78, 10.046, 22.151], [7.02, 8.296, 23.918], [9.823, 8.181, 18.605], [1.811, 10.043, 21.959], [1.815, 6.546, 21.96], [7.31, 3.034, 19.75], [7.283, 6.551, 19.846], [4.205, 1.301, 23.972], [4.634, 4.862, 18.62], [3.063, 6.545, 23.547], [0.622, 8.399, 20.209], [9.92, 1.352, 18.748], [2.038, 6.506, 19.807], [0.692, 4.784, 20.314], [9.613, 5.026, 16.58], [0.479, 8.568, 16.727], [0.402, 4.8, 22.445], [0.717, 3.046, 18.4], [1.768, 8.298, 23.916], [8.721, 2.912, 18.192], [3.203, 4.839, 20.085], [8.314, 10.046, 23.548], [7.017, 1.3, 23.927], [2.1, 10.027, 19.898], [8.634, 6.627, 18.324], [4.207, 4.792, 23.967], [0.4, 8.3, 22.441], [5.649, 8.298, 22.448], [0.637, 6.504, 18.411], [5.915, 1.397, 20.212], [8.906, 10.062, 18.348], [8.424, 8.301, 20.134], [0.443, 3.078, 15.101], [3.368, 9.929, 18.083], [3.191, 2.703, 15.661], [3.898, 0.814, 14.726], [3.105, 8.225, 16.151], [0.84, 6.667, 13.015], [4.606, 9.632, 13.956], [5.921, 9.978, 18.459], [9.177, 3.935, 15.23], [3.404, 4.089, 11.924], [5.858, 6.576, 18.431], [2.215, 2.315, 13.388], [3.372, 6.194, 15.87], [2.736, 6.088, 12.615], [9.518, 8.694, 12.322], [6.042, 3.051, 18.011], [1.813, 2.356, 10.624], [8.926, 7.444, 13.605], [9.168, 8.115, 15.11], [4.946, 3.653, 10.567], [1.968, 9.491, 16.72], [3.312, 6.394, 18.046], [8.445, 1.319, 20.151], [4.732, 4.922, 16.445], [4.74, 8.265, 18.73]]}, "structure_after_r2SCAN": {"cell_angstrom": [10.5, 10.5, 29.0], "elements": "O Si Si O O Si Si O O Si O O O O O O Si Si O O O O O Si O O O O O Si O O Si Si Si O O O O O Si O Si O O Si O Si O O O O O O Si Si Si O Si O Si O O O O O Si Si Si O O O O O Hf O O O O O Hf O Hf O Hf O O O O Hf O O O O O Hf O Hf Hf O Hf O O Hf Hf O O O O Hf O O Hf O O Hf Hf O Hf Hf O Hf Hf O O O Hf O O O O Hf O Hf O O Hf Hf O O O O O O O Sc O O O O Sc O O O Sc Sc O O O Mo O Sc Mo O O O Sc", "tags": "10001001011011011111001100001111101001110010110010011001110010110010011122221221212122121122222112222121121211221221121211111121211221122211111111111111111111111111111", "positions_angstrom": [[7.202, 3.692, 14.781], [0.858, 0.258, 6.414], [0.683, 7.931, 6.066], [0.767, 7.976, 7.697], [7.826, 1.963, 12.942], [5.648, 7.048, 6.321], [1.409, 3.101, 6.479], [4.216, 6.873, 13.818], [6.904, 7.275, 5.269], [6.704, 3.091, 13.33], [1.405, 10.243, 11.608], [8.52, 2.298, 7.942], [6.373, 3.905, 11.978], [5.331, 2.387, 13.849], [2.857, 6.079, 7.786], [4.152, 10.17, 10.855], [2.223, 3.166, 11.978], [7.864, 1.027, 11.646], [0.973, 4.212, 12.14], [2.245, 8.839, 9.646], [10.346, 3.455, 6.221], [1.143, 9.414, 5.532], [2.424, 4.919, 14.486], [10.337, 9.832, 11.405], [4.306, 6.373, 5.665], [8.108, 4.556, 6.72], [7.948, 8.412, 7.353], [8.141, 2.042, 5.469], [9.404, 0.645, 11.432], [8.075, 2.891, 9.355], [9.687, 5.918, 11.218], [0.676, 5.369, 9.061], [4.488, 8.296, 13.074], [8.178, 8.204, 5.733], [5.67, 9.513, 10.871], [1.36, 10.481, 7.937], [1.685, 6.778, 5.538], [4.239, 2.174, 9.417], [6.287, 9.352, 9.362], [2.991, 8.342, 12.289], [8.206, 0.493, 6.022], [6.148, 6.028, 7.469], [10.441, 5.36, 12.56], [6.993, 0.261, 7.117], [2.258, 0.235, 15.199], [2.711, 9.41, 11.082], [1.627, 2.932, 8.066], [8.802, 3.104, 6.545], [10.19, 9.278, 9.85], [5.395, 8.51, 7.05], [6.852, 3.969, 8.971], [9.315, 3.708, 9.956], [2.545, 6.394, 10.625], [9.749, 0.4, 6.536], [2.838, 5.842, 6.192], [2.753, 2.769, 9.248], [9.724, 5.28, 9.753], [6.764, 10.364, 11.71], [6.639, 9.308, 7.786], [1.596, 1.596, 5.846], [2.105, 3.306, 14.755], [2.412, 4.269, 5.906], [5.47, 8.152, 11.734], [7.384, 1.834, 10.302], [9.667, 7.594, 5.543], [8.064, 9.692, 5.027], [2.281, 5.674, 9.25], [0.899, 9.18, 8.788], [7.376, 5.182, 8.038], [8.533, 5.957, 8.864], [9.319, 5.222, 13.697], [3.24, 4.335, 9.37], [4.834, 6.728, 21.971], [4.504, 8.478, 23.782], [3.356, 10.228, 23.356], [7.313, 4.978, 23.735], [8.718, 4.886, 19.738], [9.758, 8.481, 23.779], [7.356, 10.232, 21.776], [7.56, 7.222, 13.15], [0.692, 1.478, 22.249], [3.503, 1.35, 19.838], [5.949, 4.978, 22.257], [1.263, 10.635, 18.006], [3.359, 3.228, 23.353], [2.061, 4.984, 23.732], [3.886, 3.188, 18.192], [7.362, 6.722, 21.774], [6.22, 4.872, 20.064], [7.649, 10.216, 19.66], [4.832, 3.228, 21.962], [4.83, 10.231, 21.971], [10.083, 6.732, 21.966], [2.06, 1.478, 23.722], [9.757, 4.984, 23.782], [2.403, 3.225, 19.661], [6.229, 8.456, 20.163], [8.612, 6.729, 23.359], [5.947, 1.481, 22.26], [9.755, 1.474, 23.777], [8.61, 3.23, 23.364], [3.459, 8.437, 19.832], [2.106, 3.232, 21.769], [10.228, 5.023, 18.344], [5.457, 3.221, 15.908], [7.362, 3.229, 21.777], [0.951, 1.452, 20.136], [10.082, 3.232, 21.973], [5.206, 1.242, 16.3], [4.956, 1.339, 18.396], [10.076, 10.229, 21.961], [7.316, 8.478, 23.727], [10.095, 8.377, 18.422], [2.106, 10.226, 21.768], [2.111, 6.728, 21.769], [7.585, 3.229, 19.524], [7.566, 6.732, 19.656], [4.501, 1.483, 23.781], [4.917, 5.026, 18.462], [3.359, 6.728, 23.357], [0.906, 8.598, 20.025], [10.216, 1.549, 18.495], [2.337, 6.691, 19.653], [0.996, 4.984, 20.113], [10.099, 5.263, 16.387], [0.648, 8.777, 16.497], [0.697, 4.983, 22.254], [1.005, 3.243, 18.235], [2.063, 8.48, 23.726], [9.018, 3.106, 17.724], [3.506, 5.005, 19.932], [8.61, 10.228, 23.358], [7.313, 1.483, 23.736], [2.358, 10.196, 19.712], [8.927, 6.803, 18.149], [4.503, 4.974, 23.776], [0.696, 8.482, 22.251], [5.945, 8.48, 22.257], [0.946, 6.739, 18.236], [6.215, 1.578, 20.017], [9.166, 10.254, 18.158], [8.706, 8.489, 19.942], [0.594, 2.966, 15.15], [3.608, 10.07, 17.872], [3.383, 2.764, 15.564], [4.153, 0.911, 14.624], [3.271, 8.298, 15.99], [0.752, 6.664, 13.079], [4.721, 9.65, 13.858], [6.192, 10.147, 18.283], [9.359, 3.83, 15.552], [3.553, 4.104, 11.889], [6.136, 6.735, 18.244], [2.326, 2.343, 13.342], [3.442, 6.262, 15.816], [2.7, 6.091, 12.614], [9.773, 8.836, 12.53], [6.31, 3.244, 17.831], [1.924, 2.369, 10.601], [9.161, 7.388, 13.632], [9.041, 7.939, 15.207], [5.044, 3.688, 10.539], [2.188, 9.617, 16.534], [3.569, 6.535, 17.906], [8.747, 1.574, 19.874], [4.91, 5.077, 16.278], [5.018, 8.435, 18.531]]}, "run_times": ["melt and quench of 2 cells with the learned potential PET-MAD, 64 runs (167 atoms): 2,486 to 5,265 s each on 4 vCPUs (AMD EPYC, Intel Xeon).", "r²SCAN relaxation, 127 runs (167 atoms): 100 to 968 s each on 16 vCPUs (AMD EPYC, Intel Xeon).", "HSE06 single point, 4 runs (167 atoms): 435 to 449 s each on 16 vCPUs (AMD EPYC)."]}